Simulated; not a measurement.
{"formula": "Sr12Bi4PN3", "space_group": "Im-3m", "property": "effective masses", "method": {"name": "r²SCAN+rVV10 without spin–orbit coupling or phonons, as the bare bands' conductivity masses, averaged over each edge's carriers at 300 K", "program": "The DFT code and BoltzTraP2 26.3.1"}, "notes": ["The distance to the next band is the least at one k-point, among the states within 0.1 eV of the edge.", "Spin–orbit coupling on its heavy atoms can change the masses markedly.", "Spin–orbit coupling splits a degenerate valence top, and in our tests on nine cubic crystals made the holes' density-of-states mass 1.8 times lighter.", "The calculated cell is nearly 4 copies of a smaller one. That folds the bands, so the next band can be the same one, brought from another wavevector.", "The remaining notes are on the crystal's structure and ground state.", "The ground state's two gaps alone don't show whether spin–orbit coupling has inverted the bands.", "Without spin–orbit coupling, the gap in r²SCAN+rVV10 of a compound of Pb, Bi or Po can be far wider than the real one, as it is in PbTe and Bi₂Te₃.", "With spin–orbit coupling a gap in r²SCAN+rVV10 is usually too narrow, unless the bands are inverted, so it needn't be nearer the real one than the gap without."], "caution": "Some of these results are doubtful; see the notes after them.", "values": {"electron_mass_mₑ": 0.31, "electron_density_of_states_mass_mₑ": 0.56, "effective_density_of_conduction_states_at_300_K_per_cm3": 1.1e+19, "distance_to_the_next_conduction_band_eV": 0.0, "hole_mass_mₑ": 0.35, "hole_density_of_states_mass_mₑ": 0.63, "effective_density_of_valence_states_at_300_K_per_cm3": 1.2e+19, "distance_to_the_next_valence_band_eV": 0.0}, "structure": {"cell": {"a": 10.656}, "sites": [["Sr", "12d", 0.25, 0, 0.5], ["Sr", "12e", 0.2653, 0, 0], ["Bi", "8c", 0.25, 0.25, 0.25], ["P", "2a", 0, 0, 0], ["N", "6b", 0, 0.5, 0.5]], "relaxed_in": "r²SCAN+rVV10", "starting_structure": "a calculated one from the Alexandria database"}, "ground_state": {"method": "r²SCAN+rVV10", "program": "dft", "energy_above_hull_meV_per_atom": 39, "magnetic_order": "none"}, "notes_on_the_results": {"notes": ["Two bands meet at the conduction bottom.", "Three bands meet at the valence top.", "Spin–orbit coupling may invert these bands, which would make these masses false."], "on_the_method": {"known_error": "Spin–orbit coupling takes much of this crystal's gap, so these masses can be far off, which our tests don't cover."}}, "run_times": {"this_property": ["r²SCAN+rVV10 single point with band energies, 6 runs (20 atoms, 32 k-points): from 17 s (bands at 10 k-points) to 2.5 min (bands at 320 k-points) on 16 vCPUs, summing to 6.5 min.", "BoltzTraP2, band interpolation and Boltzmann transport (20 atoms, 6 bands, 181 irreducible k-points): 4 s on 4 vCPUs (AMD EPYC).", "Together these used 1.7 vCPU-hours."]}}